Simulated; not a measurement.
{"formula": "Zr6MoRu5", "space_group": "Cmmm", "property": "Bader charges", "method": {"name": "r²SCAN, with Bader's analysis of the density", "program": "our DFT code", "known_error": "In our tests on over 100 crystals, our DFT code's and VASP's mean charges of an element differed by 0.01 e in the median, and by about 0.3 e at most, in perchlorates, where our DFT code's match a calculation with all the electrons."}, "notes": ["Sites are numbered by element in the order of the structure's list, and are given only where an element's atoms differ by 0.05 e or more.", "A Bader charge is not an oxidation state: in a salt it's usually smaller, and in an alloy it also counts how the atoms share the space.", "Our own script averages the atoms' charges, and gives any maximum of the density on a bond between two like atoms of a non-metal or metalloid to those atoms.", "Electrons between the atoms, as in an electride, count as an atom's unless the density has a maximum there."], "values": {"mean_charges_e": {"Zr": 1.47, "Mo": -1.0, "Ru": -1.56}, "charges_of_unlike_sites_e": {"Zr1": 1.43, "Zr2": 1.49, "Ru1": -1.58, "Ru2": -1.62, "Ru3": -1.5}, "mean_basin_volumes_Å3": {"Zr": 13.3, "Mo": 20.6, "Ru": 21.8}}, "structure": {"cell": {"a": 4.622, "b": 13.869, "c": 6.54}, "sites": [["Zr", "4k", 0, 0, 0.2497], ["Zr", "8n", 0, 0.3335, 0.2492], ["Mo", "2b", 0.5, 0, 0], ["Ru", "2c", 0.5, 0, 0.5], ["Ru", "4i", 0, 0.1679, 0], ["Ru", "4j", 0, 0.1674, 0.5]], "relaxed_in": "r²SCAN", "starting_structure": "a calculated one from the Alexandria database"}, "ground_state": {"method": "r²SCAN", "program": "our DFT code", "energy_above_hull_meV_per_atom": 16, "magnetic_order": "none"}, "run_times": {"this_property": ["Our DFT code, r²SCAN single point with Bader charges (12 atoms, 432 k-points): 10 s on 16 vCPUs (AMD EPYC)."]}}